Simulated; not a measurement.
{"formula": "Sr2CuTaO6", "space_group": "Fm-3m", "property": "effective masses", "method": {"name": "r²SCAN without spin–orbit coupling or phonons, as the bare bands' conductivity masses, averaged over each edge's carriers at 300 K", "program": "The DFT code and BoltzTraP2 26.3.1", "known_error": "We have no test on magnets, whose masses depend strongly on the functional."}, "notes": ["The distance to the next band is the least at one k-point, among the states within 0.1 eV of the edge.", "The masses are averaged over magnetic domains.", "Spin–orbit coupling on its heavy atoms can change the masses markedly.", "The moments are held in their order, which a real crystal may have lost at 300 K. Another order, even of nearly the same energy, can halve or double a heavy mass.", "The remaining notes are on the crystal's structure and ground state.", "r²SCAN can choose the wrong magnetic order, or give one to a crystal that really has none."], "caution": "Some of these results are doubtful; see the notes after them.", "structure": {"cell": {"a": 7.874}, "sites": [["Sr", "8c", 0.25, 0.25, 0.25], ["Cu", "4a", 0, 0, 0], ["Ta", "4b", 0.5, 0.5, 0.5], ["O", "24e", 0.25, 0, 0]], "relaxed_in": "r²SCAN", "starting_structure": "a calculated one from the Open Quantum Materials Database"}, "values": {"electron_mass_mₑ": 3.0, "electron_density_of_states_mass_mₑ": 9.1, "effective_density_of_conduction_states_at_300_K_per_cm3": 6.9e+20, "distance_to_the_next_conduction_band_of_its_spin_eV": 0.0, "hole_mass_mₑ": 1.5, "hole_density_of_states_mass_mₑ": 5.4, "effective_density_of_valence_states_at_300_K_per_cm3": 3.2e+20, "distance_to_the_next_valence_band_of_its_spin_eV": 0.0}, "ground_state": {"method": "r²SCAN", "program": "dft", "energy_above_hull_meV_per_atom": 29, "magnetic_order": "antiferromagnetic"}, "notes_on_the_results": {"notes": ["Two bands of one spin meet at the valence top, to within 5 meV.", "The gap of these bands, 1.28 eV, is well under HSE06's, 2.47, but HSE06 can overstate the gaps of such compounds, so either may be the nearer.", "The magnetic cell is twice as large as the crystal's primitive cell. That folds the bands, so the next band can be the same one, brought from another wavevector.", "The remaining notes are on the crystal's structure and ground state.", "Without a U, the gap in r²SCAN of a compound with moments on an open d shell can be several times too narrow."]}, "run_times": {"this_property": ["r²SCAN single point with band energies, 7 runs (20 atoms, 196 k-points, spin-polarised): from 11 s (bands at 1 k-point) to 58 s (bands at 320 k-points) on 16 vCPUs (AMD EPYC), summing to 3.8 min.", "BoltzTraP2, band interpolation and Boltzmann transport (20 atoms, 20 bands, 729 irreducible k-points): 38 s on 4 vCPUs (AMD EPYC).", "Together these used 64 vCPU-minutes."]}}